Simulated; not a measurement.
{"formula": "UNi2As2", "space_group": "P4/nmm", "property": "orbital make-up of the electronic states", "method": {"name": "r²SCAN, with Löwdin's projections of the states", "program": "our DFT code", "known_error": "In our tests on 61 crystals, our DFT code and VASP agreed within 0.05 eV on a centre and 1 point on a share nine times in ten, but another choice of orbitals often changes a share by 10 to 60% of itself, and typically moves a centre by 0.1 eV, or by 0.3 for an early metal's d and 0.7 for a metal's p."}, "notes": ["Our DFT code projects the states on free atoms' orbitals, made orthogonal by Löwdin's method, and our own script averages over energy, so counts and shares are approximate.", "A shell's centre is the mean energy of the middle 80% of its filled states, over all its element's atoms, and its marks are the means around their 10% and 90% points. Its count includes its share of the bonds, so a formally empty shell has one too.", "Energies are from the Fermi level, and states are counted down to −12 eV, or −17 for U 6d, As 4s and As 4p. A shell may have gaps between its marks, so its centre is a mean and needn't be a level. Weight in a distant band can pull a mark far out, and the centre too.", "In reality the 5f states of U are much changed by spin–orbit coupling and by correlation, which are left out, so their figures are only a rough guide.", "Densities of states are of both spins, and are converged to about 5%, except beside narrow peaks and in dips. Those at the Fermi level are averaged over about 0.1 eV, so beside a steep edge they take in its tail.", "The rest of the states lies in shells that aren't named, such as most elements' outer s, or in no orbital, as between the atoms. Most metals' empty p shells aren't projected on, so their neighbours' counts and shares take in part of that weight.", "The d shell of U is wide enough to take in part of the neighbours' states, so its weight in the filled states and at the Fermi level can be too high.", "The remaining notes are on the crystal's structure and ground state.", "A real form can lie above another if it is made at high pressure or temperature. DFT can also misrank two forms, as r²SCAN puts rutile above anatase, and hcp Co above bcc.", "A partly filled 5f shell has several states in r²SCAN, and a calculation can end in one that is up to 0.1 eV per atom above the lowest, with another gap and another ranking of the magnetic orders. In our tests, r²SCAN's volumes for metals with moments on uranium ran from 4% too small to 7% too large.", "DFT can miss strong correlation in the 5f bands of uranium, so the real states at the Fermi level may be quite different.", "r²SCAN can give a metal moments that are too large, or that the real one lacks, and can choose the wrong order."], "caution": "The crystal's structure or ground state is in some doubt; see the notes after the results.", "structure": {"origin_choice": 2, "cell": {"a": 4.195, "c": 9.189}, "sites": [["U", "2c", 0.25, 0.25, 0.2471], ["Ni", "2a", 0.75, 0.25, 0], ["Ni", "2c", 0.25, 0.25, 0.6167], ["As", "2b", 0.75, 0.25, 0.5], ["As", "2c", 0.25, 0.25, 0.8701]], "relaxed_in": "r²SCAN", "starting_structure": "a calculated one from the Materials Project"}, "values": {"filled_shells": {"U 6d": {"electrons_per_atom": 2.7, "centre_eV": null, "lower_mark_eV": null, "upper_mark_eV": -0.7}, "U 5f": {"electrons_per_atom": 3.1, "centre_eV": -0.53, "lower_mark_eV": -2.4, "upper_mark_eV": -0.1}, "Ni 3d": {"electrons_per_atom": 8.9, "centre_eV": -2.25, "lower_mark_eV": -4.2, "upper_mark_eV": -0.9}, "As 4s": {"electrons_per_atom": 1.5, "centre_eV": -11.96, "lower_mark_eV": -13.3, "upper_mark_eV": -6.9}, "As 4p": {"electrons_per_atom": 3.6, "centre_eV": -4.43, "lower_mark_eV": -6.6, "upper_mark_eV": -1.4}}, "states_at_the_fermi_level_per_eV_per_atom": 0.52, "mean_states_per_eV_per_atom_in_ranges_from_the_fermi_level": {"−1.5 to 0 eV": 1.02, "−0.3 to 0 eV": 1.15, "0 to 0.3 eV": 0.47, "0 to 1.5 eV": 0.66}, "shares_at_the_fermi_level_percent": {"U 5f": 46, "Ni 3d": 28, "As 4p": 12, "U 6d": 9, "As 4s": 1, "the rest": 3}, "states_at_the_fermi_level_per_eV_per_atom_of_its_element": {"U 6d": 0.25, "U 5f": 1.2, "Ni 3d": 0.37, "As 4s": 0.019, "As 4p": 0.16}}, "ground_state": {"method": "r²SCAN", "program": "our DFT code", "energy_above_hull_meV_per_atom": 24, "magnetic_order": "antiferromagnetic", "kind_of_order_is_decided_in_this_method": false}, "notes_on_the_results": {"notes": ["Part of U 6d lies far down, among the s bands, which pull its lower mark down to −10.9 eV, and can pull its centre too, which comes out at −3.81 eV, so neither is given as a value.", "Within 1.5 eV of the Fermi level the density of states, per eV and atom and averaged over about 0.1 eV, is highest (1.81) at −0.30 eV. It stays above half of that from −0.93 to −0.12 eV. Within 1.5 eV of the Fermi level it is lowest (0.41) at +0.75 eV.", "The remaining notes are on the crystal's structure and ground state.", "The crystal lies 24 meV per atom above another structure of this formula, one built by analogy with a form of ThNi₂P₂, in space group Pnma.", "The ground state's moments on uranium are the spins alone, without the orbital moments that spin–orbit coupling brings. The real moments on uranium, and their order, may be quite different, and in many such metals they vanish.", "The magnetic order is undecided, since the lowest states are too close to rank with confidence.", "In its magnetic order, a distortion strains the crystal by up to 0.6%, which is averaged out in the structure that is given.", "Spin–orbit coupling takes the ground state's density of states at the Fermi level from 0.52 to 0.64 per eV per atom."]}, "run_times": {"this_property": ["Our DFT code, r²SCAN single point with density of states (20 atoms, 144 k-points, 847-point k-mesh for the density of states, spin-polarised): 3.3 min on 16 vCPUs (AMD EPYC)."]}}